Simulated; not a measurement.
{"formula": "Mg8CuAu2", "space_group": "C2/m", "property": "optical response and colour of a metal", "method": {"name": "r²SCAN", "program": "dft", "known_error": "In our tests on 21 metals, its reflectance near 633 nm missed the measured one by 4 percentage points in the median, but by 19 to 28 in copper, TiN and AuAl₂, and in an earlier test by 38 in VN."}, "notes": ["The spectrum is that of independent particles, without local fields or spin–orbit coupling. The free electrons' damping isn't calculated, but taken as 0.1 eV. The transitions between bands are smeared by 0.1 eV, and their lifetimes, which would smooth peaks and dips, are left out.", "A reflectance is a flat surface's at normal incidence, and the colour is that of its mirror reflection in daylight. They and ε are means over polarisations. The film is free-standing and has that mean ε, and the sunlight is AM1.5G. The sphere is far smaller than the wavelength, and a value for a range is a mean over photon energy.", "The lowest plasmon is taken as the first energy at which ε₁ rises through zero with an ε₂ under 2, or under 5 if that zero is sharp. The strongest peak of energy loss can lie far higher. Over 8 eV ε₁ often grazes zero, so the plasmon can be many eV wide, and another zero could have counted. Its energy hasn't been tested against measurement."], "structure": {"cell": {"a": 15.345, "b": 4.592, "c": 6.511, "beta": 112.75}, "sites": [["Mg", "4i", 0.1014, 0, 0.4372], ["Mg", "4i", 0.1635, 0, 0.9358], ["Mg", "4i", 0.3085, 0, 0.7284], ["Mg", "4i", 0.4792, 0, 0.2211], ["Cu", "2a", 0, 0, 0], ["Au", "4i", 0.3212, 0, 0.3207]], "relaxed_in": "r²SCAN", "starting_structure": "a calculated one from the Alexandria database"}, "values": {"unscreened_plasma_energy_of_free_electrons_eV": 6.28, "least_unscreened_plasma_energy_over_polarisations_eV": 5.42, "polarisation_of_plasmon_and_onset": "in the direction in which the crystal conducts best", "lowest_plasmon_eV": 10.45, "interband_onset_eV": null, "reflectance_percent": {"450 nm": 73, "550 nm": 81, "633 nm": 81, "650 nm": 80}, "permittivity_at_633_nm": {"ε1": -25, "ε2": 18}, "interband_ε2": {"0.5 eV": 95, "0.75 eV": 56, "1 eV": 36, "1.25 eV": 28, "1.5 eV": 30, "2 eV": 16, "3 eV": 7.3, "5 eV": 1.8}, "plasmonic_quality_−ε1/ε2_at_633_nm": 1.4, "colour_CIELAB": {"L*": 92, "a*": -1, "b*": 5, "C*": 5}, "sunlight_absorbed_by_an_opaque_piece_percent": 21, "daylight_through_a_10_nm_film_percent": 24, "width_of_hyperbolic_range_eV": 0.0, "absorption_of_a_small_sphere_in_water_um2_per_um3": {"400 to 700 nm": 13, "700 to 1350 nm": 2.9}, "mean_interband_ε2_from_800_to_2500_nm": 44}, "ground_state": {"method": "r²SCAN", "program": "dft", "energy_above_hull_meV_per_atom": 49, "magnetic_order": "none"}, "notes_on_the_results": {"notes": ["The free electrons' plasma energy is 6.28 eV (6.7 along c, 6.7 along b and 5.4 perpendicular to the bc plane). The plasmon is given for light polarised in the direction in which the crystal conducts best. With the transitions between bands, the lowest plasmon lies at 10.45 eV, where that polarisation's ε₁ rises through zero and ε₂, with the free electrons' part, is 0.84.", "For light polarised in the direction in which the crystal conducts best, the ε₂ of the transitions between bands is already over 1 at 0.3 eV, the lowest energy that is looked at, so no onset is given. A clear window, in which it stays under 1 just above the plasmon, is looked for only where the plasmon lies under 5 eV.", "At 633 nm, depending on the polarisation, the reflectance runs from 78 to 84%, a contrast of 6 points.", "Between 0.5 and 5 eV, a small sphere of it in water absorbs with its most prominent peak at 4.91 eV, where its cross-section for each volume is 279 μm² per μm³ and ε is −3.3 + 1.8i. The sphere's plasmon needs ε₁ near −3.5 and a small ε₂."]}, "run_times": {"this_property": ["r²SCAN single point with independent-particle optics (11 atoms, 320 k-points, 80-point k-mesh for the optics, 133 bands, k·p interpolation between the k-points): 34 s on 16 vCPUs (AMD EPYC)."]}}